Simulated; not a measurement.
{"formula": "BaP2", "space_group": "P2_1/c", "property": "lattice thermal conductivity", "of": {"temperature_K": 300}, "method": {"name": "the phonons' Boltzmann equation with three-phonon, four-phonon and isotope scattering, and wave-like tunnelling between branches, on forces from r²SCAN+rVV10", "program": "The DFT code, phono3py 4.13 and FourPhonon 1.3, with our own scripts for the force constants", "known_error": "In our test of r²SCAN near 300 K on 7 crystals with such strongly damped phonons, it was typically a factor of 1.4 from the measured value, and mostly too low."}, "notes": ["The conductivity is a mean over directions, for the perfect lattice as it is at 0 K, whether or not that survives to this temperature.", "The force constants were fitted to the forces in 78 randomly displaced supercells, with Born charges found by perturbation theory with r²SCAN.", "The strongest bonds set the cubic forces' share, which says little of a loosely held atom.", "The carriers' medians are weighted by the heat that each mode carries, and that of the free path needn't be the product of the other two. These medians follow whichever modes still carry the heat, so more scattering can raise them.", "Branches are counted from the lowest at each wavevector.", "The phonons' mesh has 405 wavevectors, and a listed mode's share of the heat is that of all its equivalent wavevectors together. The modes nearest Γ also stand for the longer waves that the mesh misses, so their shares, and those of the lowest frequencies, depend on the mesh.", "Tunnelling between branches is in the conductivity, and is left out of the shares of the heat and of the medians.", "The grains' walls are taken to scatter every phonon. The values by axis within one grain have the bulk crystal's tunnelling.", "An element's sites are numbered in the order in which the structure lists them.", "Wavevectors q are in the reciprocal axes of the conventional cell."], "caution": "Some of these results are doubtful; see the notes after them.", "structure": {"cell": {"a": 6.372, "b": 12.17, "c": 7.711, "beta": 126.73}, "sites": [["Ba", "2a", 0, 0, 0], ["Ba", "4e", 0.2731, 0.1611, 0.6666], ["P", "4e", 0.1764, 0.7054, 0.3473], ["P", "4e", 0.32, 0.6263, 0.9686], ["P", "4e", 0.4319, 0.6075, 0.3045]], "relaxed_in": "r²SCAN+rVV10", "starting_structure": "a calculated one from the Materials Project"}, "values": {"conductivity_W_per_m_K": 0.79, "conductivity_by_axis_W_per_m_K": {"a": 0.83, "b": 0.78, "c": 0.8}, "principal_conductivities_W_per_m_K": [0.76, 0.78, 0.83], "isotopically_pure_conductivity_W_per_m_K": 0.79, "conductivity_in_100_nm_grains_W_per_m_K": 0.68, "conductivity_by_axis_within_one_100_nm_grain_W_per_m_K": {"a": 0.72, "b": 0.66, "c": 0.71}, "frequency_below_which_heat_is_carried_in_100_nm_grains_cm-1": {"50%": 40, "90%": 97}, "percent_of_heat_by_the_lowest_three_branches_in_100_nm_grains": 45, "lattice_thermal_diffusivity_mm2_per_s": 0.56, "isochoric_heat_capacity_MJ_per_m3_K": 1.42, "heat_carriers": {"median_free_path_nm": 7.1, "median_speed_km_per_s": 1.7, "median_lifetime_ps": 4.4, "percent_of_heat_capacity_that_carries_half_the_heat": 1.2}, "frequency_below_which_heat_is_carried_cm-1": {"50%": 35, "90%": 91}, "percent_of_heat_by_frequency_cm-1": {"0 to 20": 16, "20 to 40": 41, "40 to 60": 17, "60 to 80": 11, "80 to 100": 7, "100 to 120": 3, "120 to 140": 1, "over 140": 4}, "percent_of_heat_by_branch": {"1": 13, "2": 20, "3": 16, "4": 16, "5": 3, "6": 4, "7 to 54": 28}, "modes_that_carry_the_most_heat": [{"branch": 4, "at": "q = (1/9, 0, −1/9)", "equivalent_wavevectors": 2, "frequency_cm-1": 25, "speed_km_per_s": 3.8, "lifetime_ps": 20, "percent_of_heat": 3.6}, {"branch": 3, "at": "q = (0, 1/5, 0)", "equivalent_wavevectors": 2, "frequency_cm-1": 21, "speed_km_per_s": 3.6, "lifetime_ps": 22, "percent_of_heat": 3.3}, {"branch": 1, "at": "q = (0, 1/5, 0)", "equivalent_wavevectors": 2, "frequency_cm-1": 11, "speed_km_per_s": 2.0, "lifetime_ps": 61, "percent_of_heat": 2.8}, {"branch": 2, "at": "q = (0, 0, 1/9)", "equivalent_wavevectors": 2, "frequency_cm-1": 12, "speed_km_per_s": 1.9, "lifetime_ps": 52, "percent_of_heat": 2.3}, {"branch": 2, "at": "q = (1/9, 1/5, −1/9)", "equivalent_wavevectors": 4, "frequency_cm-1": 20, "speed_km_per_s": 2.4, "lifetime_ps": 17, "percent_of_heat": 2.0}, {"branch": 4, "at": "q = (1/9, 0, 0)", "equivalent_wavevectors": 2, "frequency_cm-1": 31, "speed_km_per_s": 4.0, "lifetime_ps": 9.6, "percent_of_heat": 1.9}, {"branch": 4, "at": "q = (1/9, 1/5, −1/9)", "equivalent_wavevectors": 4, "frequency_cm-1": 34, "speed_km_per_s": 3.7, "lifetime_ps": 6.1, "percent_of_heat": 1.8}, {"branch": 2, "at": "q = (0, 1/5, 1/9)", "equivalent_wavevectors": 4, "frequency_cm-1": 21, "speed_km_per_s": 2.4, "lifetime_ps": 14, "percent_of_heat": 1.7}], "heat_capacity_weighted_anharmonic_linewidth_percent_of_frequency": 4.4, "cubic_forces_at_classical_thermal_displacements_percent_of_harmonic": 22, "four_phonon_percent_of_heat_carrying_phonons_scattering": 11, "tunnelling_percent_of_conductivity": 19}, "ground_state": {"method": "r²SCAN+rVV10", "program": "dft", "energy_above_hull_meV_per_atom": 0, "magnetic_order": "none"}, "notes_on_the_results": {"notes": ["The direction of the lowest principal value lies 14° from the normal to a and b.", "The conductivity would be 13% higher without four-phonon scattering, and unchanged in the relaxation-time approximation.", "Our own correction for the longest sound waves, which phono3py's mesh samples poorly, gives 11% of the conductivity.", "Tunnelling isn't calculated again for the mean values without four-phonon scattering, with one isotope of each element and in grains, but is held at 0.15 W/(m K).", "By the fitted force constants, the lowest optical mode at Γ is 12 cm⁻¹, with 51% of its kinetic energy on Ba (47% on Ba1) and 49% on P (25% on P1 and 17% on P2); and the lowest mode of the waves that double the cell, at q = (0, 0, 1/2), is 22 cm⁻¹, with 64% of its kinetic energy on Ba (52% on Ba1 and 12% on Ba2) and 36% on P (17% on P1 and 13% on P2). Under 40 cm⁻¹ the fit can be off by tens of cm⁻¹, and can hide a weak instability.", "At 300 K its phonons are strongly damped. Heat then also shifts their frequencies, which is left out, and can change the value by a third or more.", "In its harmonic spectrum, by frozen waves, a mode at Γ or on the zone's boundary is too soft, beside the calculation's noise, to be sure of its frequency or that it's real.", "The remaining notes are on the crystal's structure and ground state.", "At its size, the gap in r²SCAN+rVV10 is typically 20 to 40% too narrow, by our tests, and can be under half the real one."]}, "run_times": {"this_property": ["Drawing of randomly displaced supercells: 1 s on 4 vCPUs (AMD EPYC).", "r²SCAN+rVV10 single point, 82 runs: from 8 s (54 atoms, 6 k-points) to 35 s (90 atoms, 8 k-points) on 16 vCPUs (AMD EPYC), summing to 25 min.", "r²SCAN DFPT permittivity and Born charges with their ground state (18 atoms, 84 k-points, further k-points of its own for the field's response): 1.8 min on 16 vCPUs (AMD EPYC).", "phono3py and FourPhonon, phonon Boltzmann transport with three-phonon scattering and randomly sampled four-phonon processes, after a fit of force constants to given forces (18 atoms, 405 three-phonon q-points): 5.9 min on 16 vCPUs (Intel Xeon).", "Together these used 8.8 vCPU-hours."]}}